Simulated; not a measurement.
{"formula": "Cs2Cu2NbTe4", "space_group": "C222", "property": "orbital make-up of the electronic states", "method": {"name": "r²SCAN+rVV10, with Löwdin's projections of the states", "program": "our DFT code", "known_error": "In our tests on 61 crystals, our DFT code and VASP agreed within 0.05 eV on a centre and 1 point on a share nine times in ten, but another choice of orbitals often changes a share by 10 to 60% of itself, and typically moves a centre by 0.1 eV, or by 0.3 for an early metal's d and 0.7 for a metal's p."}, "notes": ["Our DFT code projects the states on free atoms' orbitals, made orthogonal by Löwdin's method, and our own script averages over energy, so counts and shares are approximate.", "A shell's centre is the mean energy of the middle 80% of its filled states, over all its element's atoms, and its marks are the means around their 10% and 90% points. Its count includes its share of the bonds, so a formally empty shell has one too.", "Energies are from the Fermi level, and states are counted down to −12 eV, or −17 for Cs 5p, Nb 4d, Te 5s and Te 5p. A shell may have gaps between its marks, so its centre is a mean and needn't be a level. Weight in a distant band can pull a mark far out, and the centre too.", "Densities of states are of both spins, and are converged to about 5%, except beside narrow peaks and in dips. Those at the Fermi level are averaged over about 0.1 eV, so beside a steep edge they take in its tail.", "The empty d shell of Cs isn't projected on, though those of Ca, Sr and Ba are. So the other atoms' figures take in part of that weight, and can read up to about a fifth higher than they would beside one of those three.", "The rest of the states lies in shells that aren't named, such as most elements' outer s, or in no orbital, as between the atoms. Most metals' empty p shells aren't projected on, so their neighbours' counts and shares take in part of that weight.", "These states are calculated without spin–orbit coupling, which would split Cs 5p and Te 5p.", "The remaining notes are on the crystal's structure and ground state.", "r²SCAN+rVV10 can give a metal moments that are too large, or that the real one lacks, and can choose the wrong order."], "structure": {"cell": {"a": 6.141, "b": 15.356, "c": 6.133}, "sites": [["Cs", "4k", 0.25, 0.25, 0.247], ["Cu", "2a", 0, 0, 0], ["Cu", "2c", 0.5, 0, 0.5], ["Nb", "2b", 0, 0.5, 0], ["Te", "8l", 0.2435, 0.0964, 0.7431]], "relaxed_in": "r²SCAN+rVV10", "starting_structure": "a calculated one, made by putting other elements into a structure from the Materials Project or the Crystallography Open Database and relaxing it with the learned potential PET-OMat"}, "values": {"filled_shells": {"Cs 5p": {"electrons_per_atom": 6.0, "centre_eV": -10.15, "lower_mark_eV": -10.4, "upper_mark_eV": -10.0}, "Cu 3d": {"electrons_per_atom": 9.7, "centre_eV": -3.46, "lower_mark_eV": -4.4, "upper_mark_eV": -2.3}, "Nb 4d": {"electrons_per_atom": 4.3, "centre_eV": -3.24, "lower_mark_eV": null, "upper_mark_eV": -0.7}, "Te 5s": {"electrons_per_atom": 1.8, "centre_eV": -12.19, "lower_mark_eV": -12.7, "upper_mark_eV": -9.5}, "Te 5p": {"electrons_per_atom": 4.7, "centre_eV": -3.64, "lower_mark_eV": -5.3, "upper_mark_eV": -1.8}}, "states_at_the_fermi_level_per_eV_per_atom": 0.23, "mean_states_per_eV_per_atom_in_ranges_from_the_fermi_level": {"−1.5 to 0 eV": 0.083, "−0.3 to 0 eV": 0.33, "0 to 0.3 eV": 0.43, "0 to 1.5 eV": 0.67}, "shares_at_the_fermi_level_percent": {"Nb 4d": 51, "Te 5p": 31, "Cu 3d": 5, "Te 5s": 1, "the rest": 11}, "states_at_the_fermi_level_per_eV_per_atom_of_its_element": {"Cu 3d": 0.049, "Nb 4d": 1.07, "Te 5s": 0.006, "Te 5p": 0.16}}, "ground_state": {"method": "r²SCAN+rVV10", "program": "our DFT code", "energy_above_hull_meV_per_atom": 63, "magnetic_order": "antiferromagnetic"}, "notes_on_the_results": {"notes": ["Part of Nb 4d lies far down, among the s bands, which pull its lower mark down to −7.1 eV, so that isn't given as a value.", "Within 1.5 eV of the Fermi level the density of states, per eV and atom and averaged over about 0.1 eV, is highest (1.19) at +0.60 eV. It stays above half of that from +0.38 to +1.23 eV. Unaveraged, it is under 0.002, as in a gap or a very light band, from about −1.32 to −0.42 eV."]}, "run_times": {"this_property": ["Our DFT code, r²SCAN+rVV10 single point with density of states (18 atoms, 5×5×5 k-mesh, 576-point k-mesh for the density of states, spin-polarised): 8.8 min on 16 vCPUs (Intel Xeon)."]}}